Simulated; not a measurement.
{"formula": "Na5I4Cl", "space_group": "I4/mmm", "property": "relaxed structure and formation energy", "method": {"name": "r²SCAN+rVV10", "program": "our DFT code"}, "notes": ["A learned potential took the relaxation's first steps, and DFT finished it. No distortion of lower symmetry was looked for, except any that an order of spins or orbitals brings, so the crystal may be unstable against one.", "The values with spin–orbit coupling rest on a further run, with no atom moved. All the others leave it out. In our tests on six compounds, our DFT code and VASP differed by 0.01 eV per atom on average in the coupling's effect on the formation energy.", "The hull is built from a list of measured and predicted phases of these elements, in the same method. Most of those were relaxed by a learned potential and then loosely by DFT, which in a few left the potential's cell as it was.", "A label such as Na1 counts that element's sites, in the structure's order.", "The formation energy is relative to bcc Na, solid I₂ and Cl₂ molecules.", "Our list of phases has no other structure of this formula, so none was compared.", "The gap of a halide in r²SCAN+rVV10 is typically 25 to 35% too narrow, by our tests.", "With spin–orbit coupling a gap in r²SCAN+rVV10 is usually too narrow, so it needn't be nearer the real one than the gap without."], "structure": {"cell": {"a": 4.446, "c": 31.174}, "sites": [["Na", "2a", 0, 0, 0], ["Na", "4e", 0, 0, 0.2005], ["Na", "4e", 0, 0, 0.4102], ["I", "4e", 0, 0, 0.0971], ["I", "4e", 0, 0, 0.3029], ["Cl", "2b", 0, 0, 0.5]], "relaxed_in": "r²SCAN+rVV10", "before_relaxation": {"source": "a calculated one from the Alexandria database", "space_group": "I4/mmm", "cell": {"a": 4.534, "c": 31.774}, "sites": [["Na", "2a", 0, 0, 0], ["Na", "4e", 0, 0, 0.2003], ["Na", "4e", 0, 0, 0.4107], ["I", "4e", 0, 0, 0.0968], ["I", "4e", 0, 0, 0.3027], ["Cl", "2b", 0, 0, 0.5]]}}, "values": {"formation_energy_eV_per_atom": -1.578, "energy_above_hull_meV_per_atom": 29, "cohesive_energy_eV_per_atom": 2.86, "band_gap_eV": 4.41, "gap_is_direct": true, "least_direct_gap_eV": 4.41, "density_g_per_cm3": 3.55, "volume_Å3_per_atom": 30.8, "magnetic_order": "none", "formation_energy_with_spin_orbit_eV_per_atom": -1.566, "band_gap_with_spin_orbit_eV": 4.08, "least_direct_gap_with_spin_orbit_eV": 4.08, "dimensions_of_bonding": 3, "is_polar": false, "nearest_neighbours_Å": {"Na–Cl": 2.8, "Na–I": 3.03}, "neighbours": {"Na1": "2 I at 3.03 Å and 4 Cl at 3.14 Å [NaI₂Cl₄ octahedron, uneven bonds]", "Na2": "6 I (4 at 3.15, 1 at 3.19 and 1 at 3.22 Å) [NaI₆ octahedron]", "Na3": "1 Cl at 2.80 Å and 5 I (4 at 3.15 and 1 at 3.34 Å) [NaClI₅ octahedron, angles 86 to 94°]", "I1": "6 Na (1 at 3.03, 4 at 3.15 and 1 at 3.22 Å)", "I2": "6 Na (4 at 3.15, 1 at 3.19 and 1 at 3.34 Å)", "Cl": "6 Na (2 at 2.80 and 4 at 3.14 Å, the nearest two 180° apart)"}, "lowest_mixture_of_other_formulas": [{"formula": "NaI", "space_group": "Fm-3m", "share_of_atoms": 0.8, "formation_energy_eV_per_atom": -1.472, "structure_is_from": "the Materials Project"}, {"formula": "NaCl", "space_group": "Fm-3m", "share_of_atoms": 0.2, "formation_energy_eV_per_atom": -2.147, "structure_is_from": "the Materials Project"}], "energy_above_that_mixture_meV_per_atom": 29}, "notes_on_the_results": {"notes": ["Through its 2 I and 4 Cl, Na1 shares edges with 12 Na, and corners with 6 Na (Na–I/Cl–Na 180°). Through its 6 I, Na2 shares edges with 12 Na, and corners with 6 Na (Na–I–Na 176 to 180°). Through its 5 I and 1 Cl, Na3 shares edges with 12 Na, and corners with 6 Na (Na–Cl/I–Na 172 to 180°).", "The relaxed crystal is itself among the listed phases, one from Alexandria.", "No moments survive from a start with parallel spins.", "The band gap is direct, at Γ."], "on_the_method": {"known_error": "On compounds with a large volume per atom in our tests, it missed measured formation enthalpies by 0.06 eV per atom and volumes by 1.7% on average. Its competing phases and elements may have used any of our builds. Put on one zero, their energies agreed within 0.13 meV per atom in nine of ten, but about one magnetic run in fifty ended in another state."}}, "run_times": {"relaxation_and_ground_state": ["The learned potential PET-MAD, first guess at the structure, which DFT may not use (10 atoms): 10 s on 4 vCPUs (AMD EPYC).", "Our DFT code, r²SCAN+rVV10 single point, 3 runs (10 atoms): from 11 s (25 k-points) to 19 s (25 k-points, spin-polarised) on 4 vCPUs (Intel Xeon), summing to 42 s.", "Our DFT code, r²SCAN+rVV10 relaxation (10 atoms, 25 k-points, 4 steps): 16 s on 4 vCPUs (Intel Xeon).", "Our DFT code, r²SCAN+rVV10 single point with band energies (10 atoms, 25 k-points, bands at 49 k-points): 10 s on 16 vCPUs (Intel Xeon).", "Our DFT code, r²SCAN+rVV10 single point with band energies, 3 runs (10 atoms, 25 k-points): from 8 s (bands at 6 k-points) to 9 s (bands at 4 k-points) on 4 vCPUs (Intel Xeon), summing to 25 s.", "Our DFT code, r²SCAN+rVV10+SOC single point with band energies, 2 runs (10 atoms, 25 k-points): 4 s (bands at 7 k-points) and 8 s (with a search for the band edges over many further k-points) on 16 vCPUs.", "Together these used 12 vCPU-minutes."]}}